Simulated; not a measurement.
{"formula": "CaS2", "space_group": "I4/mcm", "property": "band gap under pressure", "method": {"name": "r²SCAN, from cells of slightly less and more volume with the shape and atoms relaxed, at 0 K", "program": "dft", "known_error": "In our tests of r²SCAN on nine mostly stiff crystals without moments, the gap's dE/d ln V was on average 1.0 eV from the measured one and its dE/dP 7 meV per GPa, though a soft crystal's error per GPa can be many times that."}, "notes": ["The remaining notes are on the crystal's structure and ground state.", "The gap in r²SCAN is typically 20 to 30% too narrow, by our tests."], "caution": "Some of these results are doubtful; see the notes after them.", "values": {"gap_slope_with_pressure_meV_per_GPa": -9.7, "gap_slope_with_log_volume_eV": 0.58, "least_direct_gap_slope_with_log_volume_eV": 0.56, "hydrostatic_bulk_modulus_GPa": 59.6}, "structure": {"cell": {"a": 5.913, "c": 7.194}, "sites": [["Ca", "4a", 0, 0, 0.25], ["S", "8h", 0.1258, 0.6258, 0]], "relaxed_in": "r²SCAN", "starting_structure": "a calculated one from the Alexandria database"}, "ground_state": {"method": "r²SCAN", "program": "dft", "energy_above_hull_meV_per_atom": 66, "band_gap_eV": 1.46, "magnetic_order": "none"}, "notes_on_the_results": {"notes": ["With 2% less and more volume (steps of 0.02 in ln V), and the shape and atoms relaxed, the pressure changes by +1.24 and −1.14 GPa, which is a bulk modulus of 59.6 GPa. Each 1% of volume changes a by 0.29% and c by 0.43%.", "The r²SCAN gap changes by −12 meV when squeezed and by +11 meV when stretched, so dE/d ln V is 0.58 eV and dE/dP is −9.7 meV per GPa.", "The least direct gap changes by −12 meV when squeezed and by +10 meV when stretched, so its dE/d ln V is 0.56 eV and its dE/dP is −9.4 meV per GPa.", "A slope of under 1 eV in the volume is within the method's error, so even its sign is unsure.", "The remaining notes are on the crystal's structure and ground state.", "Learned potentials relaxed some other structures of this formula and put them higher, and DFT didn't calculate them, so one may still be lower."]}, "run_times": {"this_property": ["r²SCAN relaxation in a fixed cell, 5 runs (6 atoms, 7×7×7 k-mesh): from 6 s (1 step) to 20 s (3 steps) on 4 vCPUs (AMD EPYC), summing to 58 s.", "r²SCAN single point with band energies, 3 runs (6 atoms, bands at 32 k-points): from 6 s (4×4×4 k-mesh) to 8 s (72 k-points) on 4 vCPUs (AMD EPYC), summing to 21 s.", "Together these used 5.3 vCPU-minutes."]}}